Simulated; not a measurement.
{"formula": "NaPtI4", "space_group": "C2/m", "property": "refractive index and optical absorption", "method": {"name": "r²SCAN+rVV10 by independent particles, moved to HSE06's gap, without excitons, local fields, phonons or spin–orbit coupling", "program": "dft", "known_error": "We have no test on magnets, and in our tests on 54 other crystals with direct gaps over 1.2 eV, it missed the refractive index measured below the gap by 3% on average."}, "notes": ["Spin–orbit coupling, which is left out, may change the gap and this spectrum.", "The onsets share the error of HSE06's gap. In our one test on a magnet of a 4d or 5d metal HSE06's gap was about 2 eV wider than the measured one, and in 44 magnetic insulators of 3d metals it missed by 0.7 eV on average.", "The remaining notes are on the crystal's structure and ground state.", "Without a U, the gap in r²SCAN+rVV10 of a compound with moments on an open d shell can be several times too narrow.", "The magnetic orders were compared without spin–orbit coupling, which is strong on Pt, and can change which is lowest.", "r²SCAN+rVV10 can choose the wrong magnetic order, or give one to a crystal that really has none."], "caution": "Some of these results are doubtful; see the notes after them.", "values": {"refractive_index_at_long_wavelengths": 3.03, "electronic_permittivity": 9.16, "refractive_index_at_589_nm": 3.35, "refractive_index_at_589_nm_by_polarisation": {"at 33° from c": 2.88, "along b": 3.4, "at 50° from a": 3.74}, "birefringence_at_long_wavelengths": 0.618, "birefringence_at_589_nm": 0.86, "abbe_number": null, "onset_of_direct_absorption_at_1_per_μm_eV": 0.95, "onset_above_band_gap_eV": 0.3, "onset_of_direct_absorption_at_10_per_μm_eV": 1.11, "direct_absorption_at_589_nm_per_μm": 8.6, "efficiency_of_an_ideal_solar_cell_0.5_μm_thick_by_direct_absorption_percent": 17.5}, "structure": {"cell": {"a": 13.13, "b": 4.189, "c": 7.609, "beta": 106.83}, "sites": [["Na", "2a", 0, 0, 0], ["Pt", "2d", 0, 0.5, 0.5], ["I", "4i", 0.1233, 0, 0.4208], ["I", "4i", 0.3712, 0, 0.1567]], "relaxed_in": "r²SCAN+rVV10", "starting_structure": "a calculated one from the Alexandria database"}, "ground_state": {"method": "r²SCAN+rVV10", "program": "dft", "energy_above_hull_meV_per_atom": 85, "magnetic_order": "antiferromagnetic"}, "notes_on_the_results": {"notes": ["Every transition is moved up by 0.55 eV, which makes the least direct gap 0.85 eV, as in HSE06. The band gap in HSE06 is 0.65 eV, and without phonons nothing is absorbed between the two.", "The transition across r²SCAN+rVV10's least direct gap is forbidden or nearly so: its Kane energy 2|p|²/m is under 0.01 eV. The first transition at that point whose mean Kane energy is 1 eV or more lies 1.84 eV higher.", "Some polarisation reaches 1 per μm at 0.92 eV, and at 1.11 eV all of them do, a spread of 0.19 eV. The first polarisation lies along b and the last nearly perpendicular to the ab plane, 90° apart.", "Up to 8 eV, the mean ε₂, smoothed by 0.1 eV, has peaks of 10 at 1.3 eV, 9.3 at 2.5 eV and 3.9 at 5.4 eV.", "Light of 589 nm lies above the direct gap, so the index there is the real part of a complex one, which we haven't tested and which can change fast with the wavelength. The mean index rises by 0.1694 from 656 to 486 nm, for an Abbe number of 14.0, which doesn't count, since the crystal absorbs at or near those wavelengths.", "Sunlight (AM1.5G) offers 61.1 mA/cm² above the band gap of 0.65 eV, of which a film 500 nm thick on a mirror, with no reflection at its front, absorbs 50.9 by direct transitions. With only the radiative loss of a perfect absorber with that gap, a film's efficiency would be 17.5%. That is as uncertain as the absorption near the edge.", "The shift exceeds the gap that it corrects, so the strength of the absorption near the edge is uncertain. Where that absorption is strong, the index is uncertain too, even at long wavelengths. In a magnet one shift for all transitions is crude, and those within an ion's own shell, which colour many such crystals, are missing. Local fields would lower the index and the absorption most for light polarised perpendicular to its layers. In our tests on four layered semiconductors, that index less the one within the layers was 0.2 to 0.6 too high, so a large birefringence may be half the real one, and a small one many times too small or of the wrong sign. If p, d or f levels of Pt and I form a band edge, spin–orbit coupling mixes them, which can brighten a weak or forbidden transition, though not one that parity forbids, and can shrink the spread between polarisations."]}, "run_times": {"this_property": ["HSE06 single point with band energies, 4 runs (12 atoms, 18 k-points, spin-polarised): from 64 s (bands at 9 k-points) to 2.7 min (bands at 12 k-points) on 16 vCPUs (Intel Xeon), summing to 6.2 min.", "PBEsol+U single point, 6 runs (12 atoms, 8 k-points, spin-polarised): 9 to 15 s each on 4 vCPUs (Intel Xeon), summing to 72 s.", "PBEsol+U search for the lowest filling of the orbitals (12 atoms, 8 k-points, spin-polarised, light settings): 8 s on 4 vCPUs (Intel Xeon).", "r²SCAN+rVV10 single point with independent-particle optics (12 atoms, 270 k-points, 135-point k-mesh for the optics, 174 bands, k·p interpolation between the k-points, spin-polarised): 2.1 min on 16 vCPUs (Intel Xeon).", "r²SCAN+rVV10 single point with independent-particle optics (12 atoms, 270 k-points, 1 k-point for the optics, 27 empty bands, spin-polarised): 54 s on 16 vCPUs (Intel Xeon).", "Together these used 2.5 vCPU-hours."]}}